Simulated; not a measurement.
{"formula": "Y2AgAu2", "space_group": "P4/mbm", "property": "relaxed structure and formation energy", "method": {"name": "r²SCAN", "program": "our DFT code", "known_error": "On alloys and other crystals with few anions or none in our tests, it missed measured formation enthalpies by 0.05 eV per atom and volumes by 1.5% on average. Its competing phases and elements may have used any of our builds. Put on one zero, their energies agreed within 0.13 meV per atom in nine of ten, but about one magnetic run in fifty ended in another state."}, "notes": ["A learned potential took the relaxation's first steps, and DFT finished it. No distortion of lower symmetry was looked for, except any that an order of spins or orbitals brings, so the crystal may be unstable against one.", "The values with spin–orbit coupling rest on a further run, with no atom moved. All the others leave it out. In our tests on six compounds, our DFT code and VASP differed by 0.01 eV per atom on average in the coupling's effect on the formation energy.", "The hull is built from a list of measured and predicted phases of these elements, in the same method. Most of those were relaxed by a learned potential and then loosely by DFT, which in a few left the potential's cell as it was.", "In our tests the cohesive energies of 22 transition metals missed by 0.4 eV per atom on average, and a compound carries its elements' errors in proportion.", "The states at the Fermi level are averaged over about 0.1 eV.", "The formation energy is relative to hcp Y (ferromagnetic in r²SCAN, unlike the real metal; the moments lower that metal by about 40 meV per Y atom), fcc Ag and fcc Au.", "Our list of phases has no other structure of this formula, so none was compared."], "structure": {"cell": {"a": 7.828, "c": 3.737}, "sites": [["Y", "4g", 0.1684, 0.6684, 0], ["Ag", "2b", 0, 0, 0.5], ["Au", "4h", 0.3688, 0.8688, 0.5]], "relaxed_in": "r²SCAN", "before_relaxation": {"source": "a calculated one from the Open Quantum Materials Database", "space_group": "P4/mbm", "cell": {"a": 7.855, "c": 3.783}, "sites": [["Y", "4g", 0.1689, 0.6689, 0], ["Ag", "2b", 0, 0, 0.5], ["Au", "4h", 0.3685, 0.8685, 0.5]]}}, "values": {"formation_energy_eV_per_atom": -0.743, "energy_above_hull_meV_per_atom": 26, "cohesive_energy_eV_per_atom": 4.33, "band_gap_eV": 0.0, "states_at_fermi_level_per_eV_per_atom": 0.7, "unenhanced_sommerfeld_coefficient_mJ_per_K2_per_mol_of_atoms": 1.66, "density_g_per_cm3": 9.86, "volume_Å3_per_atom": 22.9, "magnetic_order": "none", "formation_energy_with_spin_orbit_eV_per_atom": -0.773, "band_gap_with_spin_orbit_eV": 0.0, "states_at_fermi_level_with_spin_orbit_per_eV_per_atom": 0.61, "dimensions_of_bonding": 3, "is_polar": false, "nearest_neighbours_Å": {"Y–Au": 2.9, "Ag–Au": 3.06}, "neighbours": {"Y": "6 Au (2 at 2.90 and 4 at 3.01 Å) and 4 Ag at 3.46 Å", "Ag": "4 Au at 3.06 Å, 8 Y at 3.46 Å and 2 Ag at 3.74 Å", "Au": "6 Y (2 at 2.90 and 4 at 3.01 Å), 1 Au at 2.91 Å and 2 Ag at 3.06 Å"}, "shortest_distances_of_other_pairs_Å": {"Y–Y": 3.73}, "lowest_mixture_of_other_formulas": [{"formula": "YAu", "space_group": "Cmcm", "share_of_atoms": 0.434, "formation_energy_eV_per_atom": -0.957, "structure_is_from": "the Materials Project"}, {"formula": "Y7Au10", "space_group": "Cmce", "share_of_atoms": 0.311, "formation_energy_eV_per_atom": -0.939, "structure_is_by_analogy": true}, {"formula": "Y14Ag51", "space_group": "P-6", "share_of_atoms": 0.255, "formation_energy_eV_per_atom": -0.239, "structure_is_from": "the Materials Project"}], "energy_above_that_mixture_meV_per_atom": 26}, "notes_on_the_results": {"notes": ["No lower state came from starting with parallel or opposed spins."]}, "run_times": {"relaxation_and_ground_state": ["The learned potential PET-MAD, first guess at the structure, which DFT may not use (10 atoms): 11 s on 4 vCPUs (Intel Xeon).", "Our DFT code, r²SCAN single point, 9 runs (10 atoms): from 7 s (160 k-points, light settings) to 58 s (160 k-points, spin-polarised, light settings) on 4 vCPUs, summing to 3.9 min.", "Our DFT code, r²SCAN single point, 3 runs (20 atoms, 96 k-points, spin-polarised, light settings): 8 to 42 s each on 16 vCPUs, summing to 66 s.", "Our DFT code, r²SCAN relaxation (10 atoms, 160 k-points, 4 steps): 30 s on 4 vCPUs (Intel Xeon).", "Our DFT code, r²SCAN relaxation (10 atoms, 400 k-points, 5 steps): 12 s on 16 vCPUs (AMD EPYC).", "Our DFT code, r²SCAN single point with band energies (10 atoms, 192 k-points, bands at 118 k-points): 8 s on 16 vCPUs (AMD EPYC).", "Our DFT code, r²SCAN single point with density of states (10 atoms, 108 k-points, 864-point k-mesh for the density of states): 24 s on 4 vCPUs (Intel Xeon).", "Our DFT code, r²SCAN+SOC single point with density of states (10 atoms, 108 k-points, 864-point k-mesh for the density of states): 19 s on 16 vCPUs (AMD EPYC).", "Together these used 48 vCPU-minutes."]}}